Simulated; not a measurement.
{"formula": "In7Br9", "space_group": "Pa-3", "property": "band gap", "method": {"name": "HSE06, without phonons or spin–orbit coupling, but for the values that name the coupling", "program": "dft", "known_error": "In our tests on 31 oxides and halides of Zn, Cd, Ga, In, Ge, Sn or Sb, HSE06's gap was nearly always narrower than the measured one, by 0.55 eV on average."}, "values": {"band_gap_eV": 2.03, "gap_type": "direct", "valence_top_at": "Γ", "conduction_bottom_at": "Γ", "least_direct_gap_eV": 2.03, "band_gap_with_spin_orbit_eV": 2.01}, "structure": {"cell": {"a": 12.559}, "sites": [["In", "4a", 0, 0, 0], ["In", "24d", 0.0699, 0.1746, 0.6822], ["Br", "4b", 0.5, 0.5, 0.5], ["Br", "8c", 0.3295, 0.3295, 0.3295], ["Br", "24d", 0.0475, 0.5531, 0.2978]], "relaxed_in": "r²SCAN+rVV10", "starting_structure": "a calculated one from the Materials Project"}, "ground_state": {"method": "r²SCAN+rVV10", "program": "dft", "energy_above_hull_meV_per_atom": 0, "band_gap_eV": 1.6, "magnetic_order": "none"}, "notes_on_the_results": {"notes": ["The gap with spin–orbit coupling is HSE06's, less the 0.02 eV that the coupling takes from the gap in r²SCAN on this structure."]}, "run_times": {"this_property": ["HSE06 single point (64 atoms, 4 k-points): 33 s on 32 vCPUs (Intel Xeon).", "r²SCAN single point, 2 runs (64 atoms): 7 s (2×2×2 k-mesh) and 8 s (3×3×3 k-mesh) on 16 vCPUs (AMD EPYC).", "r²SCAN single point with band energies, 2 runs (64 atoms, 2×2×2 k-mesh): 11 s (bands at 2 k-points) and 26 s (bands at 6 k-points) on 16 vCPUs.", "r²SCAN+SOC single point with band energies (64 atoms, 2×2×2 k-mesh, with a search for the band edges over many further k-points): 70 s on 16 vCPUs (AMD EPYC).", "Together these used 50 vCPU-minutes.", "Of these, the runs added for a study of the band edges with spin–orbit coupling (methods run: r²SCAN, r²SCAN+SOC) used 33 vCPU-minutes.", "A calculation may also rest on runs that weren't added for it."]}}